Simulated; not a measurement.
{"formula": "Sc2Ni4ZnGa3", "space_group": "P-4m2", "property": "relaxed structure and formation energy", "method": {"name": "r²SCAN", "program": "dft", "known_error": "On alloys and other crystals with few anions or none in our tests, it missed measured formation enthalpies by 0.05 eV per atom and volumes by 1.5% on average. Its competing phases and elements may have used any of our builds. Put on one zero, their energies agreed within 0.13 meV per atom in nine of ten, but about one magnetic run in fifty ended in another state."}, "notes": ["A learned potential took the relaxation's first steps, and DFT finished it. No distortion of lower symmetry was looked for, except any that an order of spins or orbitals brings, so the crystal may be unstable against one.", "The hull is built from a list of measured and predicted phases of these elements, in the same method. Most of those were relaxed by a learned potential and then loosely by DFT, which in a few left the potential's cell as it was.", "In our tests the cohesive energies of 22 transition metals missed by 0.4 eV per atom on average, and a compound carries its elements' errors in proportion.", "The states at the Fermi level are averaged over about 0.1 eV.", "A label such as Ni1 counts that element's sites, in the structure's order.", "Our list of phases has no other structure of this formula, so none was compared."], "structure": {"cell": {"a": 3.682, "c": 10.831}, "sites": [["Sc", "2g", 0, 0.5, 0.2631], ["Ni", "1a", 0, 0, 0], ["Ni", "1b", 0.5, 0.5, 0], ["Ni", "2g", 0, 0.5, 0.6504], ["Zn", "1c", 0.5, 0.5, 0.5], ["Ga", "1d", 0, 0, 0.5], ["Ga", "2g", 0, 0.5, 0.8645]], "relaxed_in": "r²SCAN", "before_relaxation": {"source": "a calculated one from the Alexandria database", "space_group": "P-4m2", "cell": {"a": 3.7, "c": 11.06}, "sites": [["Sc", "2g", 0, 0.5, 0.2623], ["Ni", "1a", 0, 0, 0], ["Ni", "1b", 0.5, 0.5, 0], ["Ni", "2g", 0, 0.5, 0.6515], ["Zn", "1c", 0.5, 0.5, 0.5], ["Ga", "1d", 0, 0, 0.5], ["Ga", "2g", 0, 0.5, 0.8635]]}}, "values": {"formation_energy_eV_per_atom": -0.478, "energy_above_hull_meV_per_atom": 83, "cohesive_energy_eV_per_atom": 4.14, "band_gap_eV": 0.0, "states_at_fermi_level_per_eV_per_atom": 0.45, "unenhanced_sommerfeld_coefficient_mJ_per_K2_per_mol_of_atoms": 1.06, "density_g_per_cm3": 6.78, "volume_Å3_per_atom": 14.68, "magnetic_order": "none", "dimensions_of_bonding": 3, "is_polar": false, "nearest_neighbours_Å": {"Ni–Ga": 2.32, "Ni–Zn": 2.46, "Sc–Ni": 2.77}, "neighbours": {"Sc": "4 Ni at 2.77 Å, 6 Ga (4 at 2.95 and 2 at 3.16 Å), 2 Zn at 3.16 Å and 4 Sc at 3.68 Å [4 more Ni at 3.39 Å]", "Ni1 and Ni2": "4 Ga at 2.35 Å and 4 Ni at 2.60 Å", "Ni3": "3 Ga (1 at 2.32 and 2 at 2.46 Å), 2 Zn at 2.46 Å and 4 Sc at 2.77 Å", "Zn": "4 Ni at 2.46 Å, 4 Ga at 2.60 Å and 4 Sc at 3.16 Å [distorted cuboctahedron]", "Ga1": "4 Ni at 2.46 Å, 4 Zn at 2.60 Å and 4 Sc at 3.16 Å [distorted cuboctahedron]", "Ga2": "5 Ni (1 at 2.32 and 4 at 2.35 Å) and 4 Sc at 2.95 Å"}, "shortest_distances_of_other_pairs_Å": {"Zn–Zn": 3.68, "Ga–Ga": 3.68}, "lowest_mixture_of_other_formulas": [{"formula": "ScNiGa2", "space_group": "Cmcm", "share_of_atoms": 0.413, "formation_energy_eV_per_atom": -0.686, "structure_is_from": "the Materials Project"}, {"formula": "Sc6Ni16Ga7", "space_group": "Fm-3m", "share_of_atoms": 0.387, "formation_energy_eV_per_atom": -0.554, "structure_is_by_analogy": true}, {"formula": "NiZn", "space_group": "P4/mmm", "share_of_atoms": 0.1, "formation_energy_eV_per_atom": -0.254, "structure_is_from": "the Materials Project"}, {"formula": "ScNi2Zn3", "space_group": "Imm2", "share_of_atoms": 0.1, "formation_energy_eV_per_atom": -0.379, "structure_is_from": "our own calculations"}], "energy_above_that_mixture_meV_per_atom": 83}, "notes_on_the_results": {"notes": ["The formation energy is relative to hcp Sc (ferromagnetic in r²SCAN, unlike the real metal; the moments lower that metal by about 40 meV per Sc atom), ferromagnetic fcc Ni, hcp Zn and α-Ga.", "No lower state came from starting with parallel or opposed spins."]}, "run_times": {"relaxation_and_ground_state": ["The learned potential PET-OMat, first guess at the structure, which DFT may not use (10 atoms): 11 s on 4 vCPUs (AMD EPYC).", "r²SCAN single point, 8 runs (10 atoms): from 16 s (256 k-points, light settings) to 53 s (256 k-points, spin-polarised, light settings) on 4 vCPUs (Intel Xeon), summing to 4.2 min.", "r²SCAN single point, 4 runs (20 atoms, 128 k-points, spin-polarised, light settings): 13 to 62 s each on 16 vCPUs, summing to 2.7 min.", "r²SCAN relaxation (10 atoms, 256 k-points, 5 steps): 35 s on 4 vCPUs (Intel Xeon).", "r²SCAN single point with band energies (10 atoms, 288 k-points, bands at 156 k-points): 7 s on 16 vCPUs (AMD EPYC).", "Together these used 65 vCPU-minutes."]}}